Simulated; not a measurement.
{"formula": "K2TiI4Cl2", "space_group": "C2/m", "property": "orbital make-up of the electronic states", "method": {"name": "r²SCAN+rVV10, with Löwdin's projections of the states", "program": "our DFT code", "known_error": "In our tests on 61 crystals, our DFT code and VASP agreed within 0.05 eV on a centre and 1 point on a share nine times in ten, but another choice of orbitals often changes a share by 10 to 60% of itself, and typically moves a centre by 0.1 eV, or by 0.3 for an early metal's d and 0.7 for a metal's p."}, "notes": ["Our DFT code projects the states on free atoms' orbitals, made orthogonal by Löwdin's method, and our own script averages over energy, so counts and shares are approximate.", "A shell's centre is the mean energy of the middle 80% of its filled states, over all its element's atoms, and its marks are the means around their 10% and 90% points. Its count includes its share of the bonds, so a formally empty shell has one too.", "Energies are from the valence-band top, and states are counted down to −17 eV. A shell may have gaps between its marks, so its centre is a mean and needn't be a level. Weight in a distant band can pull a mark far out, and the centre too.", "The shares of the highest filled and the lowest empty state are means over any states that are degenerate with them. Those within 0.3 eV can differ, since a flatter band nearby can outweigh that state.", "The rest of the states lies in shells that aren't named, such as most elements' outer s, or in no orbital, as between the atoms. Most metals' empty p shells aren't projected on, so their neighbours' counts and shares take in part of that weight.", "These states are calculated without spin–orbit coupling, which would split I 5p."], "caution": "The crystal's structure or ground state is in some doubt; see the notes after the results.", "structure": {"cell": {"a": 12.546, "b": 7.947, "c": 7.939, "beta": 129.29}, "sites": [["K", "4i", 0.2496, 0, 0.7935], ["Ti", "2a", 0, 0, 0], ["I", "8j", 0.031, 0.2466, 0.276], ["Cl", "4i", 0.2345, 0, 0.1891]], "relaxed_in": "r²SCAN+rVV10", "starting_structure": "a calculated one from the Alexandria database"}, "values": {"filled_shells": {"K 3p": {"electrons_per_atom": 6.0, "centre_eV": -13.19, "lower_mark_eV": -13.2, "upper_mark_eV": -13.2}, "Ti 3d": {"electrons_per_atom": 2.5, "centre_eV": -2.89, "lower_mark_eV": null, "upper_mark_eV": -1.6}, "I 5p": {"electrons_per_atom": 5.4, "centre_eV": -1.6, "lower_mark_eV": -3.2, "upper_mark_eV": -0.6}, "Cl 3p": {"electrons_per_atom": 5.5, "centre_eV": -3.02, "lower_mark_eV": -4.1, "upper_mark_eV": -1.2}}, "shares_within_0.3_eV_of_the_valence_band_top_percent": {"I 5p": 99, "the rest": 1}, "shares_within_0.3_eV_of_the_conduction_band_bottom_percent": {"Ti 3d": 84, "I 5p": 12, "Cl 3p": 2, "the rest": 3}, "shares_of_the_highest_filled_state_percent": {"I 5p": 99}, "shares_of_the_lowest_empty_state_percent": {"Ti 3d": 89, "I 5p": 6, "the rest": 4}}, "ground_state": {"method": "r²SCAN+rVV10", "program": "our DFT code", "energy_above_hull_meV_per_atom": 4, "magnetic_order": "none"}, "notes_on_the_results": {"notes": ["Part of Ti 3d lies far down, among the s bands, which pull its lower mark down to −6.6 eV, so that isn't given as a value.", "The highest energy at which K 3p holds most of the states is −13.15 eV, and the next band begins 0.95 eV above that.", "The remaining notes are on the crystal's structure and ground state.", "At its size, the gap in r²SCAN+rVV10 is typically 20 to 40% too narrow, by our tests, and can be under half the real one."]}, "run_times": {"this_property": ["Our DFT code, r²SCAN+rVV10 single point with density of states (9 atoms, 5×5×5 k-mesh, 10×10×10 k-mesh for the density of states): 72 s on 16 vCPUs (Intel Xeon)."]}}